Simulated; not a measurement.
{"formula": "GaAl2As3", "space_group": "Cc", "property": "Seebeck coefficient against doping and temperature", "of": {"carriers": "electrons"}, "method": {"name": "Boltzmann equation at a constant relaxation time, on HSE06's bands with spin–orbit coupling, as our own script fitted them to its levels and r²SCAN's", "program": "The DFT code and BoltzTraP2 26.3.1"}, "notes": ["BoltzTraP2 interpolated the bands from 521 k-points that symmetry leaves distinct, and misses further points near the edges by about 3 meV.", "Each mass is that of one parabolic band with as many electrons and the same conductivity or Seebeck coefficient.", "The values without an axis are for grains of all orientations side by side. In so low a symmetry the axes are the conductivity's principal ones, which are found anew at each doping and temperature.", "While one sign of carrier conducts, the coefficient depends on how the relaxation time changes with energy, and not on its length. The second set of values has scattering in proportion to the density of states, which in doped crystals missed measurements by more, nearly always falling short, and sometimes had the wrong sign.", "Doping only moves the Fermi level in the static crystal's bands, which is crude at 10²¹ per cm³. Phonon drag and polarons are left out, and whether the crystal can be so doped or so heated isn't calculated.", "The remaining notes are on the crystal's structure and ground state.", "The gap in r²SCAN is typically 20 to 30% too narrow, by our tests."], "caution": "Some of these results are doubtful; see the notes after them.", "structure": {"cell": {"a": 6.948, "b": 12.043, "c": 6.948, "beta": 109.41}, "sites": [["Ga", "4a", 0, 0.0831, 0], ["Al", "4a", 0.0001, 0.2499, 0.4999], ["Al", "4a", 0.4993, 0.0834, 0.4999], ["As", "4a", 0.3745, 0.4166, 0.1248], ["As", "4a", 0.3749, 0.2501, 0.6251], ["As", "4a", 0.3752, 0.0834, 0.125]], "relaxed_in": "r²SCAN", "starting_structure": "a calculated one from the Alexandria database"}, "values": {"net_doping_per_cm3": [1e+18, 1e+19, 1e+20, 1e+21], "seebeck_coefficient_microvolt_per_K": {"300 K": [-472, -277, -111, -40], "600 K": [-569, -372, -188, -80], "900 K": [-635, -438, -249, -114]}, "seebeck_coefficient_with_scattering_by_density_of_states_microvolt_per_K": {"300 K": [-415, -225, -73, -4], "600 K": [-509, -313, -133, -22], "900 K": [-563, -366, -177, -44]}, "seebeck_coefficient_by_axis_microvolt_per_K": {"best conducting": {"300 K": [-470, -276, -110, -44], "600 K": [-572, -375, -191, -85], "900 K": [-640, -442, -254, -120]}, "second": {"300 K": [-472, -278, -112, -43], "600 K": [-566, -370, -185, -81], "900 K": [-629, -432, -242, -112]}, "third": {"300 K": [-474, -278, -111, -34], "600 K": [-570, -373, -189, -73], "900 K": [-636, -438, -249, -108]}}, "conductivity_over_relaxation_time_1e18_per_ohm_m_s": {"300 K": [0.083, 0.82, 7.8, 63], "600 K": [0.077, 0.77, 7.5, 64], "900 K": [0.073, 0.73, 7.1, 63]}, "conductivity_over_relaxation_time_by_axis_1e18_per_ohm_m_s": {"best conducting": {"300 K": [0.085, 0.85, 7.9, 70], "600 K": [0.079, 0.79, 7.7, 70], "900 K": [0.076, 0.75, 7.4, 70]}, "second": {"300 K": [0.084, 0.83, 7.9, 61], "600 K": [0.079, 0.78, 7.5, 62], "900 K": [0.073, 0.72, 7.0, 61]}, "third": {"300 K": [0.079, 0.79, 7.5, 59], "600 K": [0.074, 0.74, 7.2, 59], "900 K": [0.07, 0.7, 6.9, 58]}}, "undoped_seebeck_coefficient_microvolt_per_K": {"900 K": -252}, "undoped_seebeck_coefficient_with_scattering_by_density_of_states_microvolt_per_K": {"900 K": -341}, "undoped_seebeck_coefficient_by_axis_microvolt_per_K": {"best conducting": {"900 K": -266}, "second": {"900 K": -244}, "third": {"900 K": -247}}, "undoped_conductivity_over_relaxation_time_1e18_per_ohm_m_s": {"900 K": 4e-05}, "undoped_conductivity_over_relaxation_time_by_axis_1e18_per_ohm_m_s": {"best conducting": {"900 K": 4.1e-05}, "second": {"900 K": 4.1e-05}, "third": {"900 K": 3.9e-05}}, "undoped_carriers_of_each_sign_per_cm3": {"900 K": 350000000000000.0}, "fermi_level_above_the_conduction_band_bottom_eV": {"300 K": [-0.07, -0.01, 0.08, 0.35], "600 K": [-0.21, -0.09, 0.06, 0.33], "900 K": [-0.37, -0.19, 0.01, 0.31]}, "conductivity_mass_in_electron_masses": {"300 K": [0.34, 0.34, 0.36, 0.45], "600 K": [0.36, 0.37, 0.38, 0.44], "900 K": [0.39, 0.39, 0.4, 0.45]}, "seebeck_mass_in_electron_masses": {"300 K": [0.85, 0.85, 0.88, 1.4], "600 K": [0.9, 0.9, 0.93, 1.4], "900 K": [1.0, 1.0, 1.0, 1.4]}, "highest_power_factor_over_relaxation_time_1e10_W_per_m_K2_s": {"300 K": 10, "600 K": 41, "900 K": 82}, "doping_at_that_power_factor_per_cm3": {"300 K": 1e+21, "600 K": 1e+21, "900 K": 1e+21}, "seebeck_coefficient_at_that_power_factor_microvolt_per_K": {"300 K": -40, "600 K": -80, "900 K": -114}, "with_a_coefficient_of_at_least_100_microvolt_per_K": {"highest_power_factor_over_relaxation_time_1e10_W_per_m_K2_s": {"300 K": 9.6, "600 K": 32}, "doping_at_that_power_factor_per_cm3": {"300 K": 7e+19, "600 K": 5e+20}, "seebeck_coefficient_at_that_power_factor_microvolt_per_K": {"300 K": -129, "600 K": -100}}, "gap_of_these_bands_eV": 1.97}, "ground_state": {"method": "r²SCAN", "program": "dft", "energy_above_hull_meV_per_atom": 3, "magnetic_order": "none"}, "notes_on_the_results": {"notes": ["The bands are r²SCAN's, corrected by a fit to HSE06's own levels at 50 k-points. Near the edges the fit misses a point that is left out of it by about 11 meV, on average.", "The bands have a gap of 1.97 eV, against a gap of 1.69 eV in r²SCAN with spin–orbit coupling.", "Within 0.3 eV of their bottom, the conduction bands have minima at the zone-boundary point k = (0, 1, 0) (one valley), at the zone-boundary point k = (0.5, 0.5, −0.5) (2 valleys, 0.01 eV higher) and at Γ (one valley, 0.27 eV higher). Here k is in the reciprocal axes of the conventional cell. Valleys with a barrier of under 15 meV between them count as one.", "The undoped values hang on the gap, and the coefficient above all on the assumption that electrons and holes have the same relaxation time. At 900 K they hold only for a perfect crystal, since a real one's defects can outnumber so few carriers. At 900 K the coefficient can be tens of μV/K off, since the sums count no state over 18 kT from the Fermi level. At 300 and 600 K the gap is too wide for the sums to give them.", "The highest power factor is sought among the dopings of 10¹⁷ to 10²¹ per cm³ that give the coefficient the carriers' own sign, and leave the Fermi level within 0.5 eV of the gap. At 300, 600 and 900 K it is still rising at one of those limits. At 300 and 600 K its coefficient is under 100 μV/K in size, so the carriers' own conduction of heat would leave a poor thermoelectric."], "on_the_method": {"known_error": "In our only tests with gaps over 1 eV in r²SCAN, on three oxides and TiCoSb, whose gaps reach 2.2 eV, it fell short of all 14 measured coefficients, typically by a third."}}, "run_times": {"this_property": ["r²SCAN+SOC single point with band energies, 10 runs (12 atoms, 36 k-points): from 19 s (bands at 5 k-points) to 99 s (bands at 83 k-points) on 16 vCPUs, summing to 8.3 min.", "Gaussian-process model of a hybrid's correction to the bands, 4 runs: 2 to 3 s each on 4 vCPUs (AMD EPYC), summing to 11 s.", "HSE06+SOC single point with band energies, 3 runs (12 atoms, 18 k-points, light settings): from 4.4 min to 8.3 min (both of those: bands at 12 k-points) on 16 vCPUs (AMD EPYC), summing to 19 min.", "BoltzTraP2, band interpolation and Boltzmann transport (12 atoms, 20 bands, 521 irreducible k-points): 28 s on 4 vCPUs (AMD EPYC).", "BoltzTraP2, band interpolation and search for valleys (12 atoms, 20 bands, 521 irreducible k-points): 23 s on 4 vCPUs (AMD EPYC).", "Together these used 7.3 vCPU-hours."]}}